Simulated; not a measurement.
{"material": "amorphous SiO₂/largely crystalline HfO₂ with an oxide layer of 75% Tl and 25% Al", "family": "dipole layers between amorphous silica and largely crystalline hafnia", "design": {"dopant": "Al", "codopant": "Tl", "share": 75}, "added_cations_1e14_per_cm2": {"Al": 1.81, "Tl": 5.44}, "method": "Learned potentials made this structure. NEP89 quenched the two films, and PET-MAD relaxed them, and then, with every mass set to 25 u, melted the middle of the stack at 5000 K, held it at 3200 K for 4.5 ps, cooled it to 1400 K in 9 ps and then to 100 K, and relaxed it. r²SCAN at 500 eV (PAW, Γ point, dipole correction) then relaxed it for up to 12 steps, towards 0.12 eV/Å. Atoms tagged 0 stayed where the potentials put them, and those tagged 2 moved as one body. The undoped stacks' and crystalline oxides' values were calculated beforehand in the DFT code, with the same PAW files. A threshold shift is the vacuum step of a blank, which is the same stack with a layer of HfO₂, less this stack's.", "check_against_measurements": "This method missed its check: for six elements, differences between mean shifts were 0.32 V off, where 0.25 was allowed and predicting no change gives 0.44. That supports a large change's direction, and not its size. The other quantities are unchecked. Measured with Al alone, in other stacks: +40 mV for each 10¹⁴/cm² (Suarez-Segovia et al., IEEE Electron Device Letters), and +0.12 V for 0.56 nm of its oxide (Zheng et al., IEEE Transactions on Electron Devices, 2022). No measured shift was compared for Tl.", "limits": "There is no silicon channel, gate metal or fixed charge, and the layer was put at the interface by hand. The potentials have no explicit long-range electrostatics. PET-MAD's energies favour large dipoles more than r²SCAN's do, so it probably exaggerates differences between layers. The slab's free faces can set its gap. The melt's height is fixed by an assumed volume for each oxide, which the added thickness mostly repeats.", "note": "This is one small glass. Its step scatters from glass to glass by 0.6 to 1.2 V, depending on the layer, so only the mean of many is a prediction. A state's shares are as the DFT code divides it among the atoms, and another division would give other shares.", "zero_of_the_shifts": "The blank only adds HfO₂ to HfO₂, which should shift nothing, yet its vacuum step lies 0.26 ± 0.05 V from that of the stack with no layer, for an unknown cause. So the zero of these shifts is unsure by about that much, and those from the blank were mostly more negative than the measured ones.", "threshold_shift_of_all_cells_V": {"mean": -1.077, "standard_error": 0.091, "cells": 123, "mean_from_the_stack_with_no_layer": -0.815}, "r2SCAN": {"vacuum_step_hafnia_less_silica_eV": -1.218, "slab_gap_eV": 3.092, "highest_filled_state_shares": {"O": 0.6, "Si": 0.02, "Hf": 0.02, "Tl": 0.36, "Al": 0.0}, "lowest_empty_state_shares": {"O": 0.36, "Si": 0.02, "Hf": 0.17, "Tl": 0.45, "Al": 0.0}, "threshold_shift_V": -0.21, "largest_force_left_eV_per_angstrom": 1.042, "dopants": {"Al": {"effective_coordination_number": 4.41, "oxygen_bond_angstrom": 1.82, "share_of_its_oxygens_on_Si": 0.44, "share_of_its_oxygens_on_Hf": 0.56}, "Tl": {"effective_coordination_number": 3.68, "oxygen_bond_angstrom": 2.569, "share_of_its_oxygens_on_Si": 0.43, "share_of_its_oxygens_on_Hf": 0.57}}, "Si_O_Si_bridges": 45, "oxygens_on_one_Si": 6, "O_O_bonds": 0}, "structure_from_the_learned_potentials": {"cell_angstrom": [10.5, 10.5, 29.0], "elements": "O Si Si Si O O O Si O O O Si Si O Si O Si Si Si O Si O O Si O O O Si Si O O O O O Si O O Si O O Si O O O O Si O O Si O O O O Si O Si O O O Si Si O O Si O O O O O O O O O O O O O O O Hf O O O Hf O O O Hf O O Hf O Hf O O O O Hf O O O Hf O O Hf O O Hf Hf Hf O O O Hf O Hf O O O O O Hf Hf Hf Hf O O O Hf Hf O O Hf O O O Hf Hf Hf O Hf O O O Tl Tl Al Tl O Al Tl Tl O O O O Tl O", "tags": "00111100000110111001000110100110001110100111110011010100111110001101111012212111111212121221211121122221122121122121221212122111122212221121222111111111111111", "positions_angstrom": [[3.377, 3.662, 5.99], [4.443, 4.417, 6.974], [6.849, 6.241, 9.222], [3.879, 2.212, 11.752], [8.359, 6.654, 13.236], [1.361, 6.691, 11.97], [4.053, 10.207, 8.438], [3.452, 9.07, 7.435], [10.32, 10.194, 5.803], [0.429, 7.787, 7.086], [9.6, 4.135, 7.301], [3.455, 9.041, 12.134], [4.776, 0.129, 9.854], [0.727, 4.237, 5.346], [4.632, 5.841, 14.088], [4.009, 1.456, 10.301], [0.806, 8.11, 11.306], [1.226, 7.245, 8.435], [0.24, 4.218, 8.42], [3.306, 5.35, 13.203], [5.361, 7.169, 6.918], [0.87, 9.965, 8.258], [9.397, 2.346, 5.312], [9.465, 9.977, 12.835], [0.646, 1.321, 10.164], [4.699, 8.564, 6.531], [8.112, 2.204, 10.483], [9.644, 3.925, 5.714], [10.428, 0.563, 8.933], [2.001, 9.205, 11.425], [9.024, 10.43, 9.462], [4.219, 6.012, 6.851], [7.773, 5.666, 7.945], [6.551, 6.678, 5.926], [0.761, 1.716, 11.749], [4.376, 3.669, 11.274], [9.959, 3.989, 9.805], [0.819, 9.331, 6.758], [4.776, 1.777, 12.976], [2.749, 7.837, 8.273], [1.814, 3.294, 6.192], [8.185, 0.006, 11.906], [2.256, 2.183, 12.098], [3.43, 9.525, 13.66], [5.934, 5.799, 13.008], [2.934, 6.207, 11.884], [6.019, 4.172, 6.581], [0.948, 5.666, 8.531], [7.883, 0.59, 10.407], [6.408, 0.297, 9.798], [9.992, 1.498, 7.68], [10.03, 8.616, 12.111], [1.41, 1.772, 5.782], [4.385, 4.572, 9.966], [2.364, 9.515, 6.307], [7.235, 5.285, 6.436], [3.879, 7.492, 12.047], [3.225, 5.646, 10.391], [0.504, 7.821, 9.767], [9.03, 3.427, 11.013], [7.396, 5.964, 12.179], [4.112, 3.984, 8.498], [5.928, 7.349, 8.446], [10.37, 1.303, 6.098], [7.445, 6.74, 10.671], [10.185, 2.93, 12.064], [1.483, 3.366, 7.79], [0.214, 0.539, 12.703], [4.582, 9.672, 11.158], [8.076, 4.482, 11.781], [5.897, 5.078, 9.798], [8.346, 4.826, 5.319], [3.998, 3.879, 17.961], [3.489, 5.303, 21.87], [10.488, 0.052, 21.867], [10.31, 4.075, 17.878], [6.988, 7.83, 21.68], [8.775, 3.898, 19.88], [7.024, 4.228, 18.025], [3.448, 7.844, 19.578], [5.239, 6.74, 20.056], [1.702, 1.408, 19.997], [2.162, 4.135, 16.316], [10.489, 3.829, 23.256], [1.85, 9.124, 19.438], [8.737, 2.535, 23.627], [4.344, 7.234, 14.881], [1.738, 1.165, 22.15], [0.019, 6.547, 17.968], [5.238, 7.787, 23.635], [3.489, 3.827, 23.252], [5.307, 1.439, 19.894], [5.24, 1.164, 22.15], [10.315, 9.317, 17.866], [1.667, 6.651, 20.012], [7.185, 1.493, 17.936], [3.487, 2.576, 21.666], [8.744, 0.094, 18.415], [3.4, 1.048, 18.118], [1.742, 4.975, 23.686], [3.488, 0.049, 21.864], [8.739, 6.421, 22.167], [1.738, 2.535, 23.62], [4.902, 2.051, 16.232], [1.707, 5.196, 18.009], [8.739, 10.232, 23.684], [10.489, 5.305, 21.874], [6.824, 8.229, 19.435], [10.488, 9.084, 23.262], [1.654, 10.487, 18.017], [3.486, 6.44, 18.095], [5.239, 2.534, 23.622], [10.481, 2.58, 21.669], [8.744, 5.334, 18.492], [5.239, 4.974, 23.685], [10.484, 7.943, 19.5], [10.48, 7.831, 21.681], [8.736, 7.788, 23.642], [2.333, 9.419, 16.412], [6.987, 2.578, 21.667], [5.326, 3.996, 19.997], [8.738, 1.168, 22.152], [6.997, 2.768, 19.544], [5.241, 6.416, 22.163], [6.99, 3.827, 23.255], [8.785, 1.39, 19.999], [5.044, 9.708, 16.092], [0.025, 1.339, 17.951], [5.361, 0.438, 17.566], [3.489, 9.083, 23.259], [6.991, 5.303, 21.872], [1.74, 10.23, 23.681], [0.04, 2.729, 19.514], [5.238, 10.23, 23.682], [1.736, 7.788, 23.634], [8.74, 4.976, 23.688], [5.341, 5.338, 18.539], [3.557, 2.567, 19.55], [6.989, 9.082, 23.261], [1.82, 3.876, 19.487], [1.739, 6.417, 22.164], [6.99, 0.05, 21.867], [3.486, 7.828, 21.678], [7.01, 6.699, 18.152], [6.017, 10.392, 13.61], [0.146, 2.715, 15.649], [3.711, 8.892, 15.312], [7.299, 7.935, 15.34], [8.869, 6.618, 20.023], [3.88, 3.511, 16.225], [0.228, 8.257, 15.513], [6.596, 2.902, 14.622], [4.94, 9.144, 19.091], [9.075, 9.768, 14.357], [7.124, 9.524, 17.861], [8.692, 9.145, 19.825], [10.255, 5.423, 13.776], [4.826, 4.659, 15.218]]}, "structure_after_r2SCAN": {"cell_angstrom": [10.5, 10.5, 29.0], "elements": "O Si Si Si O O O Si O O O Si Si O Si O Si Si Si O Si O O Si O O O Si Si O O O O O Si O O Si O O Si O O O O Si O O Si O O O O Si O Si O O O Si Si O O Si O O O O O O O O O O O O O O O Hf O O O Hf O O O Hf O O Hf O Hf O O O O Hf O O O Hf O O Hf O O Hf Hf Hf O O O Hf O Hf O O O O O Hf Hf Hf Hf O O O Hf Hf O O Hf O O O Hf Hf Hf O Hf O O O Tl Tl Al Tl O Al Tl Tl O O O O Tl O", "tags": "00111100000110111001000110100110001110100111110011010100111110001101111012212111111212121221211121122221122121122121221212122111122212221121222111111111111111", "positions_angstrom": [[3.377, 3.662, 5.99], [4.443, 4.417, 6.974], [6.849, 6.24, 9.197], [3.816, 2.163, 11.992], [8.773, 6.298, 12.921], [1.484, 6.475, 12.071], [4.053, 10.207, 8.438], [3.452, 9.07, 7.435], [10.32, 10.194, 5.803], [0.429, 7.787, 7.086], [9.6, 4.135, 7.301], [3.787, 8.683, 11.914], [4.838, -0.073, 9.881], [0.727, 4.237, 5.346], [5.07, 5.51, 13.894], [4.01, 0.936, 10.898], [0.981, 7.919, 11.379], [1.226, 7.245, 8.435], [0.24, 4.218, 8.42], [3.609, 5.001, 13.206], [5.361, 7.169, 6.918], [0.87, 9.965, 8.258], [9.397, 2.346, 5.312], [9.63, 9.899, 12.793], [0.681, 1.34, 10.109], [4.699, 8.564, 6.531], [8.203, 2.044, 10.352], [9.644, 3.925, 5.714], [10.428, 0.563, 8.933], [2.24, 8.939, 11.477], [9.067, 10.309, 9.384], [4.219, 6.012, 6.851], [7.773, 5.666, 7.945], [6.551, 6.678, 5.926], [0.766, 1.718, 11.678], [4.639, 3.298, 11.169], [10.032, 3.89, 9.802], [0.819, 9.331, 6.758], [4.283, 2.056, 13.531], [2.749, 7.837, 8.273], [1.814, 3.294, 6.192], [8.368, -0.128, 11.822], [2.179, 2.362, 12.02], [4.043, 9.311, 13.369], [6.206, 5.72, 12.736], [3.017, 5.872, 11.971], [6.019, 4.172, 6.581], [0.948, 5.666, 8.531], [7.945, 0.449, 10.353], [6.437, 0.286, 9.78], [9.992, 1.498, 7.68], [10.233, 8.514, 12.174], [1.41, 1.772, 5.782], [4.449, 4.384, 10.008], [2.364, 9.515, 6.307], [7.235, 5.285, 6.436], [4.02, 7.101, 11.976], [3.141, 5.201, 10.513], [0.59, 7.749, 9.839], [9.042, 3.283, 10.902], [7.632, 5.807, 11.955], [4.112, 3.984, 8.498], [5.928, 7.349, 8.446], [10.37, 1.303, 6.098], [7.632, 6.697, 10.541], [10.121, 2.826, 12.049], [1.483, 3.366, 7.79], [0.392, 0.445, 12.565], [4.845, 9.034, 10.741], [8.001, 4.298, 11.503], [5.841, 5.158, 9.845], [8.346, 4.826, 5.319], [4.676, 3.357, 17.209], [4.343, 4.701, 21.151], [11.342, -0.55, 21.148], [11.165, 3.566, 17.238], [7.842, 7.228, 20.96], [9.584, 3.372, 19.163], [7.868, 3.706, 17.265], [4.276, 7.276, 18.877], [6.07, 6.125, 19.302], [2.537, 0.838, 19.309], [2.915, 3.588, 15.603], [11.343, 3.227, 22.536], [2.672, 8.555, 18.882], [9.591, 1.933, 22.908], [4.746, 6.855, 14.688], [2.593, 0.564, 21.43], [0.865, 6.046, 17.227], [6.092, 7.186, 22.916], [4.343, 3.226, 22.533], [6.185, 0.876, 19.162], [6.094, 0.563, 21.43], [11.168, 8.82, 17.287], [2.511, 6.051, 19.301], [8.087, 1.018, 17.241], [4.341, 1.974, 20.947], [9.577, -0.447, 17.75], [4.243, 0.559, 17.448], [2.596, 4.373, 22.967], [4.343, -0.552, 21.145], [9.593, 5.819, 21.448], [2.592, 1.933, 22.901], [5.931, 1.615, 15.749], [2.594, 4.605, 17.298], [9.593, 9.63, 22.964], [11.344, 4.703, 21.155], [7.651, 7.645, 18.765], [11.342, 8.483, 22.543], [2.455, 10.032, 17.569], [4.294, 5.923, 17.365], [6.093, 1.932, 22.902], [11.335, 1.978, 20.949], [9.595, 4.827, 17.761], [6.093, 4.372, 22.966], [11.34, 7.377, 18.819], [11.334, 7.23, 20.962], [9.59, 7.187, 22.922], [3.06, 8.962, 15.995], [7.841, 1.976, 20.948], [6.139, 3.434, 19.172], [9.592, 0.566, 21.433], [7.846, 2.263, 18.844], [6.095, 5.815, 21.444], [7.844, 3.225, 22.536], [9.613, 0.839, 19.32], [5.833, 9.323, 15.489], [0.844, 0.837, 17.315], [6.239, -0.065, 17.052], [4.343, 8.481, 22.54], [7.845, 4.701, 21.152], [2.594, 9.628, 22.961], [0.852, 2.221, 18.833], [6.092, 9.628, 22.962], [2.59, 7.187, 22.914], [9.595, 4.374, 22.968], [6.108, 4.79, 17.68], [4.397, 2.084, 18.815], [7.843, 8.481, 22.542], [2.654, 3.296, 18.819], [2.593, 5.816, 21.444], [7.844, -0.552, 21.148], [4.34, 7.226, 20.959], [7.857, 6.183, 17.419], [6.166, 10.788, 13.454], [1.004, 2.165, 14.995], [4.383, 8.55, 14.928], [7.819, 7.626, 14.955], [9.715, 6.041, 19.315], [4.611, 2.871, 15.319], [1.01, 7.898, 15.049], [7.924, 2.528, 14.947], [5.759, 8.583, 18.448], [9.277, 9.789, 14.33], [7.907, 9.037, 17.271], [9.517, 8.565, 19.146], [10.417, 5.076, 13.783], [5.612, 4.355, 14.943]]}, "run_times": ["melt and quench of 2 cells with the learned potential PET-MAD, 64 runs (158 atoms): 2,006 to 5,754 s each on 4 vCPUs (AMD EPYC, Intel Xeon).", "r²SCAN relaxation, 123 runs (158 atoms): 98 to 1,261 s each on 16 vCPUs (AMD EPYC, Intel Xeon).", "HSE06 single point, 4 runs (158 atoms): 378 to 661 s each on 16 vCPUs (AMD EPYC, Intel Xeon)."]}